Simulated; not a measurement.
{"formula": "YAlC", "space_group": "Cmcm", "property": "vacancy", "of": {"defect": "Al vacancy", "charge": 0}, "method": {"name": "r²SCAN+rVV10 supercell, relaxed in a fixed cell", "program": "dft", "known_error": "In 25 pure metals the vacancy's energy was 0.3 eV from the measured one on average and up to 1.1 eV off; no alloy or metallic compound was checked, and of magnetic compounds only two oxides, whose O vacancies were 0.3 and 0.9 eV too high."}, "notes": ["It is in a supercell of 60 atoms that repeats every 10.1 Å.", "Its cell was run without spin, so no moment was looked for.", "In the compound the chemical potential of Al is at most its element's, and wherever it is lower, the vacancy costs less by as much."], "values": {"formation_energy_with_its_atom_put_in_its_element_eV": 3.27, "the_same_with_no_atom_moved_eV": 3.98, "element_as": "fcc Al (space group Fm-3m)", "change_of_net_moment_muB": null}, "structure": {"cell": {"a": 3.4, "b": 11.404, "c": 5.035}, "sites": [["Y", "4c", 0, 0.1723, 0.25], ["Al", "4c", 0, 0.4293, 0.25], ["C", "4c", 0, 0.8277, 0.25]], "relaxed_in": "r²SCAN+rVV10", "starting_structure": "a calculated one from the Materials Cloud three-dimensional crystals database, as copied in the data set Massive Atomic Diversity"}, "ground_state": {"method": "r²SCAN+rVV10", "program": "dft", "energy_above_hull_meV_per_atom": 4, "magnetic_order": "none"}, "notes_on_the_results": {"notes": ["Relaxing moves the nearest atoms: 2 C by 0.19 Å outwards on average.", "A learned potential (PET-OMat) gave DFT its first guess. It also pushed the atoms around this vacancy to look for other minima, and the lowest that it reached in that way led DFT to a higher form. Also relaxed: the same site from a pushed guess, 0.69 eV higher (its largest move is C's 2.29 Å and its tightest new contact is C–C at 1.33 Å)."]}, "run_times": {"this_property": ["The learned potential PET-OMat, relaxations of a supercell with a vacancy (59 atoms, 1 defect position): 24 s on 16 vCPUs (Intel Xeon).", "r²SCAN+rVV10 relaxation in a fixed cell, 3 runs (16 k-points): from 1.8 min (59 atoms, 5 steps) to 4.1 min (59 atoms, 8 steps) on 16 vCPUs (AMD EPYC), summing to 8.8 min.", "r²SCAN+rVV10 single point, 3 runs: from 10 s (6 atoms, 1,500 k-points) to 3.1 min (59 atoms, 150 k-points) on 16 vCPUs (AMD EPYC), summing to 3.6 min.", "r²SCAN+rVV10 single point (6 atoms, 160 k-points): 5 s on 4 vCPUs (AMD EPYC).", "Together these used 3.4 vCPU-hours.", "Its runs, timed or not, include those on the perfect crystal, but not any shared ones behind its element's energy."]}}